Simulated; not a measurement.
{"material": "amorphous Hf₃₁Al₂₈Ta₂₁Si₂₀ oxide", "family": "amorphous high-κ oxides", "design": {"base": "Hf", "second": "Si", "second_percent": 20, "third": "Al", "third_percent": 28, "fourth": "Ta", "fourth_percent": 21, "nitrogen": 0}, "nominal_atomic_percent": {"Al": 9.44, "Hf": 10.46, "O": 66.27, "Si": 6.75, "Ta": 7.08}, "method": "One cell of this glass, which learned potentials quenched from the melt and DFT then relaxed. One cell's values scatter about the glass's. Springs kept the hot anions from pairing. So fast a quench leaves more disorder than a real glass has, and the composition may really crystallise or unmix. VASP then calculated the cells in r²SCAN+rVV10 at one k-point, without spin. A cell counts as relaxed if no force is over 0.15 eV/Å. A learned potential proposes how the ions follow a strain or a field, and directions in which it slides are pinned. That can leave one cell's modulus a fifth too high. The moduli are Voigt's averages, an upper bound. Neighbours are counted within 1.32 times the cation's usual distance to its three nearest anions, and their means are over the cations. The mean bond length averages each kind of bond's median. The formation energy is from the elements' crystals and molecules, whose runs had their own cutoff and k-meshes, with no correction. The electrons' responses are plain r²SCAN's. The spectrum is of independent electrons on a finer mesh, with the empty bands raised by HSE06's shift. Tauc's line is fitted where α is 30,000 to 200,000 per cm, and no gap is given where it ends well below the cells' lowest transitions. The index is at 633 nm, from ε∞ in a finite field, with that spectrum's dispersion.", "check_against_measurements": {"summary": "Against measurements on dense films and bulk glasses of oxides and oxynitrides, this method's mean error, and its root-mean-square error in a change, were: density 1% low and 5% (45 cases); Young's modulus 18% low and 21% (29 cases); index 1% high and 3% (34 cases); dielectric constant κ 3% low and 37% (76 cases); Tauc gap 13% low and 23% (31 cases, and 1 with no value). Over amorphous materials of all sorts, they were 1% high and 2% for 50 bond lengths, and 1% high and 13% for 53 coordination numbers. No formation energy or thermal conductivity was compared.", "properties": {"density": {"bar": "met", "least_change_taken_as_resolved": "12%"}, "Young's modulus": {"bar": "missed, with an error in a change of 21% (23% among films), against a bar of 11% and 64% for predicting no change", "least_change_taken_as_resolved": "26%"}, "refractive index": {"bar": "missed, with an error in a change of 4.1% among films, against a bar of 3.5% and 19% for predicting no change", "least_change_taken_as_resolved": "7%"}, "dielectric constant κ": {"bar": "missed, with an error in a change of 37% (45% among films), against a bar of 15% and 90% for predicting no change", "least_change_taken_as_resolved": "57%"}, "Tauc gap": {"bar": "missed, with an error in a change of 23%, against a bar of 9% and 39% for predicting no change", "least_change_taken_as_resolved": "26%"}, "mean bond length": {"bar": "missed, with an error in a change of 2.7% among films, against a bar of 2% and 22% for predicting no change", "least_change_taken_as_resolved": "4%"}, "mean coordination number": {"bar": "missed, with an error in a change of 13% (15% among films), against a bar of 10% and 69% for predicting no change", "least_change_taken_as_resolved": "17%"}}}, "atoms_in_the_cell": {"Al": 9, "Hf": 10, "O": 65, "Si": 7, "Ta": 7}, "density_g_per_cm3": 5.881, "youngs_modulus_gpa": 98.086, "mean_coordination": 4.939, "mean_bond_length_angstrom": 1.908, "formation_energy_ev_per_atom": -3.236, "static_dielectric_constant": 9.798, "refractive_index": 1.831, "tauc_gap_ev": 5.361, "bulk_modulus_gpa": 68.711, "shear_modulus_gpa": 38.859, "electronic_dielectric_constant": 3.268, "hse06_gap_between_levels_at_gamma_ev": 5.262, "failures": [], "structure_from_the_learned_potential": {"cubic_cell_side_angstrom": 10.901, "positions_angstrom": {"Al": [[2.112, 5.625, 0.838], [0.497, 4.539, 3.263], [7.443, 1.02, 8.178], [4.217, 0.128, 2.123], [9.658, 6.471, 8.066], [7.548, 4.586, 9.722], [10.237, 9.154, 9.352], [5.74, 3.224, 1.73], [10.287, 2.079, 2.041]], "Hf": [[5.043, 9.604, 9.436], [10.744, 7.94, 2.859], [8.746, 5.244, 2.004], [8.043, 7.787, 0.077], [8.729, 6.752, 5.031], [5.016, 1.433, 4.519], [8.724, 10.536, 1.438], [10.518, 0.71, 6.958], [8.275, 3.795, 6.668], [1.404, 10.896, 3.577]], "O": [[7.246, 3.825, 2.491], [10.23, 5.905, 3.592], [0.904, 9.481, 10.106], [3.667, 8.482, 10.354], [8.554, 5.053, 8.346], [3.814, 5.916, 0.258], [10.204, 3.82, 2.092], [2.052, 4.581, 10.284], [10.398, 9.884, 7.795], [9.886, 1.375, 0.474], [9.968, 5.365, 6.222], [5.174, 8.973, 7.481], [7.638, 8.965, 1.694], [4.851, 10.878, 0.403], [5.089, 6.279, 4.426], [6.885, 0.909, 4.556], [7.532, 10.473, 7.181], [6.811, 8.224, 5.234], [9.496, 7.534, 9.468], [1.206, 0.384, 5.629], [8.111, 3.0, 10.163], [5.508, 2.688, 0.082], [3.557, 3.226, 8.738], [6.165, 7.03, 0.382], [9.534, 7.136, 1.449], [2.139, 1.705, 10.841], [3.309, 0.514, 3.73], [4.112, 0.936, 6.274], [8.43, 3.052, 4.785], [1.44, 8.682, 4.152], [0.726, 3.744, 4.755], [9.001, 1.212, 2.93], [2.071, 6.753, 5.894], [8.144, 5.552, 0.145], [1.437, 4.497, 7.164], [6.921, 8.573, 9.191], [1.849, 4.992, 2.364], [9.083, 9.69, 10.586], [9.153, 1.174, 8.725], [7.578, 6.26, 3.357], [1.444, 1.384, 7.994], [8.555, 7.466, 6.983], [10.735, 9.855, 2.261], [2.301, 9.214, 6.741], [0.838, 1.635, 2.804], [1.491, 7.333, 1.095], [0.532, 6.735, 8.075], [4.987, 1.796, 2.466], [7.255, 0.861, 0.891], [3.234, 6.09, 8.171], [3.515, 10.703, 8.759], [7.071, 2.493, 7.383], [10.761, 3.054, 9.634], [6.22, 0.558, 9.361], [2.615, 10.159, 1.748], [5.314, 9.99, 3.156], [7.244, 5.256, 5.697], [4.549, 7.541, 2.292], [9.524, 8.349, 4.304], [5.836, 4.923, 9.32], [5.228, 3.398, 4.659], [5.181, 4.95, 2.08], [3.887, 8.551, 4.94], [9.332, 0.641, 5.433], [10.204, 2.92, 6.864]], "Si": [[8.387, 1.471, 4.433], [2.362, 8.273, 5.431], [5.036, 6.391, 1.273], [5.971, 1.133, 10.897], [9.465, 2.167, 10.008], [1.793, 6.091, 7.361], [0.191, 4.107, 6.187]], "Ta": [[2.709, 0.139, 7.133], [3.99, 4.885, 9.388], [1.747, 2.72, 9.504], [5.357, 8.278, 3.897], [6.195, 4.896, 4.093], [2.157, 8.946, 0.387], [7.01, 8.742, 7.208]]}}, "structure_relaxed_by_dft": {"cubic_cell_side_angstrom": 10.856, "positions_angstrom": {"Al": [[2.09, 5.631, 0.82], [0.508, 4.484, 3.239], [7.342, 0.988, 8.123], [4.145, 0.188, 2.121], [9.655, 6.443, 8.044], [7.499, 4.579, 9.708], [10.153, 9.131, 9.322], [5.733, 3.255, 1.669], [10.248, 2.053, 2.021]], "Hf": [[5.113, 9.358, 9.512], [10.747, 7.857, 2.831], [8.705, 5.211, 1.992], [8.005, 7.778, 0.071], [8.719, 6.737, 5.01], [4.962, 1.475, 4.493], [8.661, 10.471, 1.505], [10.483, 0.688, 6.936], [8.226, 3.804, 6.671], [1.387, 10.836, 3.589]], "O": [[7.208, 3.789, 2.528], [10.197, 5.853, 3.582], [0.859, 9.553, 10.013], [3.515, 8.451, 10.323], [8.535, 5.044, 8.359], [3.757, 5.948, 0.203], [10.174, 3.795, 2.044], [2.062, 4.501, 10.277], [10.226, 9.809, 7.738], [9.833, 1.308, 0.487], [9.927, 5.322, 6.214], [5.187, 8.622, 7.581], [7.56, 8.873, 1.754], [4.804, 10.794, 0.434], [5.058, 6.323, 4.315], [6.84, 0.975, 4.516], [7.313, 10.482, 7.031], [6.838, 8.206, 5.17], [9.509, 7.473, 9.475], [1.209, 0.344, 5.644], [8.136, 3.061, 10.256], [5.488, 2.657, 0.038], [3.514, 3.149, 8.697], [5.944, 7.336, 0.062], [9.503, 7.062, 1.428], [2.157, 1.615, 0.025], [3.259, 0.581, 3.731], [4.124, 0.891, 6.25], [8.429, 3.075, 4.793], [1.471, 8.614, 4.116], [0.702, 3.686, 4.73], [8.97, 1.21, 2.933], [2.119, 6.676, 5.815], [7.872, 5.616, 0.215], [1.448, 4.442, 7.121], [7.112, 8.666, 9.124], [1.853, 5.003, 2.358], [9.061, 9.63, 10.625], [9.042, 1.155, 8.712], [7.583, 6.246, 3.335], [1.459, 1.272, 8.037], [8.552, 7.425, 6.967], [10.715, 9.771, 2.22], [2.311, 9.116, 6.723], [0.822, 1.626, 2.816], [1.432, 7.319, 1.08], [0.568, 6.698, 8.012], [4.914, 1.869, 2.429], [7.2, 0.829, 0.92], [3.25, 6.034, 8.11], [3.664, 10.532, 8.702], [7.018, 2.529, 7.428], [10.732, 2.982, 9.609], [6.202, 0.47, 9.353], [2.576, 10.139, 1.794], [5.284, 10.064, 3.173], [7.192, 5.259, 5.676], [4.596, 7.621, 2.193], [9.534, 8.318, 4.277], [5.805, 4.895, 9.27], [5.156, 3.45, 4.626], [5.316, 5.072, 1.886], [3.928, 8.554, 4.894], [9.273, 0.643, 5.431], [10.153, 2.878, 6.874]], "Si": [[8.351, 1.498, 4.427], [2.416, 8.21, 5.386], [5.021, 6.509, 1.107], [5.92, 1.083, 0.001], [9.409, 2.129, 9.993], [1.821, 6.036, 7.289], [0.186, 4.052, 6.171]], "Ta": [[2.755, 0.071, 7.156], [3.958, 4.823, 9.343], [1.759, 2.622, 9.525], [5.403, 8.313, 3.817], [6.167, 4.922, 4.055], [2.047, 8.984, 0.4], [7.007, 8.692, 7.152]]}}, "run_times": ["melt and quench on the learned potential PET-MAD-S 1.6 (with VASP's single points, to correct its pressure), 6 runs (98 to 103 atoms): 5,351 to 8,874 s each on 4 vCPUs (AMD EPYC).", "r²SCAN+rVV10 relaxation in VASP, 6 runs (98 to 103 atoms): 341 to 1,074 s each on 16 vCPUs (AMD EPYC, Intel Xeon).", "r²SCAN response to a field in VASP, 4 runs (98 atoms): 947 to 2,157 s each on 16 vCPUs (AMD EPYC, Intel Xeon).", "r²SCAN+rVV10 force constants in VASP, 4 runs (98 atoms): 377 to 840 s each on 16 vCPUs (AMD EPYC, Intel Xeon).", "r²SCAN+rVV10 elastic constants in VASP, 6 runs (98 to 103 atoms): 811 to 1,548 s each on 16 vCPUs (AMD EPYC, Intel Xeon).", "HSE06 levels in VASP, 4 runs (98 atoms): 159 to 214 s each on 16 vCPUs (AMD EPYC, Intel Xeon).", "r²SCAN optical spectrum in VASP, 4 runs (98 atoms): 332 to 738 s each on 16 vCPUs (AMD EPYC, Intel Xeon).", "r²SCAN response to a field in VASP (again, by damped steps, as the Born charges had missed their sum rule) (98 atoms): 1,974 s on 16 vCPUs (AMD EPYC)."]}